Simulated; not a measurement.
{"formula": "ZnTiN2", "space_group": "I-42d", "property": "lattice thermal conductivity", "of": {"temperature_K": 300}, "method": {"name": "the phonons' Boltzmann equation with three-phonon, four-phonon and isotope scattering, and wave-like tunnelling between branches, on forces from r²SCAN", "program": "The DFT code, phono3py 4.13 and FourPhonon 1.3, with our own scripts for the force constants", "known_error": "In our test of r²SCAN near 300 K on 44 crystals that are bonded in three dimensions, it lay typically 13% above single crystals' measured values and 50% above polycrystals', and one in ten was off by a factor of 2."}, "notes": ["The crystal is taken as perfectly ordered, and any mixing of its elements on one kind of site, as in a solid solution, would usually lower the conductivity, and greatly if their masses differ widely.", "The conductivity is a mean over directions, for the perfect lattice as it is at 0 K, whether or not that survives to this temperature.", "The force constants were fitted to the forces in 140 randomly displaced supercells, with Born charges found by perturbation theory with r²SCAN.", "The strongest bonds set the cubic forces' share, which says little of a loosely held atom.", "The carriers' medians are weighted by the heat that each mode carries, and that of the free path needn't be the product of the other two. These medians follow whichever modes still carry the heat, so more scattering can raise them.", "Branches are counted from the lowest at each wavevector.", "The phonons' mesh has 1,210 wavevectors, and a listed mode's share of the heat is that of all its equivalent wavevectors together. The modes nearest Γ also stand for the longer waves that the mesh misses, so their shares, and those of the lowest frequencies, depend on the mesh.", "Tunnelling between branches is in the conductivity, and is left out of the shares of the heat and of the medians.", "The grains' walls are taken to scatter every phonon. The values by axis within one grain have the bulk crystal's tunnelling.", "Wavevectors q are in the reciprocal axes of the conventional cell.", "The remaining notes are on the crystal's structure and ground state.", "The gap in r²SCAN is typically 20 to 30% too narrow, by our tests."], "structure": {"cell": {"a": 4.576, "c": 9.133}, "sites": [["Zn", "4a", 0, 0, 0], ["Ti", "4b", 0, 0, 0.5], ["N", "8d", 0.2726, 0.25, 0.125]], "relaxed_in": "r²SCAN", "starting_structure": "a calculated one from the Alexandria database"}, "values": {"conductivity_W_per_m_K": 28, "conductivity_by_axis_W_per_m_K": {"a": 27, "b": 27, "c": 30}, "isotopically_pure_conductivity_W_per_m_K": 29, "conductivity_in_100_nm_grains_W_per_m_K": 11, "conductivity_by_axis_within_one_100_nm_grain_W_per_m_K": {"a": 11, "b": 11, "c": 12}, "frequency_below_which_heat_is_carried_in_100_nm_grains_cm-1": {"50%": 96, "90%": 216}, "percent_of_heat_by_the_lowest_three_branches_in_100_nm_grains": 79, "lattice_thermal_diffusivity_mm2_per_s": 11, "isochoric_heat_capacity_MJ_per_m3_K": 2.54, "heat_carriers": {"median_free_path_nm": 160, "median_speed_km_per_s": 3.6, "median_lifetime_ps": 40, "percent_of_heat_capacity_that_carries_half_the_heat": 1.0}, "frequency_below_which_heat_is_carried_cm-1": {"50%": 71, "90%": 132}, "percent_of_heat_by_frequency_cm-1": {"0 to 25": 3, "25 to 50": 27, "50 to 75": 23, "75 to 100": 24, "100 to 125": 12, "125 to 150": 2, "150 to 175": 2, "175 to 200": 1, "200 to 225": 2, "over 225": 4}, "percent_of_heat_by_branch": {"1": 36, "2": 34, "3": 20, "4": 0, "5": 1, "6": 1, "7 to 24": 7}, "modes_that_carry_the_most_heat": [{"branch": 3, "at": "q = (1/11, 0, 0)", "equivalent_wavevectors": 4, "frequency_cm-1": 44, "speed_km_per_s": 6.6, "lifetime_ps": 150, "percent_of_heat": 5.9}, {"branch": 1, "at": "q = (1/11, 0, 0)", "equivalent_wavevectors": 4, "frequency_cm-1": 21, "speed_km_per_s": 3.4, "lifetime_ps": 330, "percent_of_heat": 3.5}, {"branch": 2, "at": "q = (1/11, 0, 0)", "equivalent_wavevectors": 4, "frequency_cm-1": 28, "speed_km_per_s": 4.1, "lifetime_ps": 220, "percent_of_heat": 3.3}, {"branch": 3, "at": "q = (1/11, 0, 1/5)", "equivalent_wavevectors": 8, "frequency_cm-1": 71, "speed_km_per_s": 6.9, "lifetime_ps": 40, "percent_of_heat": 3.2}, {"branch": 2, "at": "q = (1/11, 0, 1/5)", "equivalent_wavevectors": 8, "frequency_cm-1": 43, "speed_km_per_s": 4.2, "lifetime_ps": 92, "percent_of_heat": 2.8}, {"branch": 2, "at": "q = (2/11, 1/11, 1/5)", "equivalent_wavevectors": 16, "frequency_cm-1": 57, "speed_km_per_s": 3.6, "lifetime_ps": 61, "percent_of_heat": 1.9}, {"branch": 1, "at": "q = (0, 0, 1/5)", "equivalent_wavevectors": 2, "frequency_cm-1": 29, "speed_km_per_s": 4.0, "lifetime_ps": 230, "percent_of_heat": 1.9}, {"branch": 2, "at": "q = (0, 0, 1/5)", "equivalent_wavevectors": 2, "frequency_cm-1": 29, "speed_km_per_s": 4.0, "lifetime_ps": 230, "percent_of_heat": 1.9}], "heat_capacity_weighted_anharmonic_linewidth_percent_of_frequency": 1.1, "cubic_forces_at_classical_thermal_displacements_percent_of_harmonic": 16, "four_phonon_percent_of_heat_carrying_phonons_scattering": 4, "tunnelling_percent_of_conductivity": 1}, "ground_state": {"method": "r²SCAN", "program": "dft", "energy_above_hull_meV_per_atom": 11, "magnetic_order": "none"}, "notes_on_the_results": {"notes": ["The conductivity would be 4% higher without four-phonon scattering, and unchanged in the relaxation-time approximation.", "Our own correction for the longest sound waves, which phono3py's mesh samples poorly, gives 14% of the conductivity.", "By the fitted force constants, the lowest optical mode at Γ is 158 cm⁻¹, moving the atoms mostly perpendicular to c, with 90% of its kinetic energy on Zn; and the lowest mode of the waves that double the cell, at q = (1/2, 0, 1/2), is 114 cm⁻¹, moving the atoms mostly along c, with 88% of its kinetic energy on Zn.", "A separate calculation of its harmonic spectrum, by frozen waves, found no imaginary mode at its own wavevectors.", "The remaining notes are on the crystal's structure and ground state.", "The crystal lies 11 meV per atom above another structure of this formula, one from the Materials Project in space group Pna2_1."]}, "run_times": {"this_property": ["Drawing of randomly displaced supercells: 1 s on 4 vCPUs (AMD EPYC).", "r²SCAN single point, 142 runs: from 8 s (24 atoms, 12 k-points) to 28 s (40 atoms, 12 k-points) on 4 vCPUs (AMD EPYC), summing to 38 min.", "r²SCAN single point, 2 runs (40 atoms, 16 k-points): 10 to 11 s each on 16 vCPUs (AMD EPYC).", "r²SCAN DFPT permittivity and Born charges with their ground state (8 atoms, 147 k-points, further k-points of its own for the field's response): 18 s on 4 vCPUs (AMD EPYC).", "phono3py and FourPhonon, phonon Boltzmann transport with three-phonon scattering and randomly sampled four-phonon processes, after a fit of force constants to given forces (8 atoms, 1,210 three-phonon q-points): 3.1 min on 16 vCPUs (AMD EPYC).", "Together these used 3.5 vCPU-hours."]}}